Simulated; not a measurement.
{"formula": "Ba6CaMg", "space_group": "I4/mmm", "property": "magnetic ground state among collinear orders", "method": {"name": "r²SCAN", "program": "dft", "known_error": "On metals with no moment on V to Ni or in an f shell in our tests, it told rightly whether a magnet has a net moment or is an antiferromagnet in 4 of 7, gave moments to 7 of 18 that have no magnetic order, and made weak magnets' moments several times too large. Its competing phases and elements may have used any of our builds. Put on one zero, their energies agreed within 0.13 meV per atom in nine of ten, but about one magnetic run in fifty ended in another state."}, "notes": ["The moments are spins alone, and a site's is that within a sphere whose radius is about 0.4 of its atom's shortest bond.", "A label such as Ba1 counts that element's sites, in the structure's order."], "caution": "Some of these results are doubtful; see the notes after them.", "structure": {"cell": {"a": 6.487, "c": 21.916}, "sites": [["Ba", "4e", 0, 0, 0.2472], ["Ba", "8g", 0, 0.5, 0.1022], ["Ca", "2a", 0, 0, 0], ["Mg", "2b", 0, 0, 0.5]], "relaxed_in": "r²SCAN", "starting_structure": "a calculated one from the Alexandria database"}, "values": {"magnetic_order": "antiferromagnetic", "kind_of_order_is_decided_in_this_method": true, "net_moment_μB_per_formula_unit": 0.0}, "ground_state": {"method": "r²SCAN", "program": "dft", "energy_above_hull_meV_per_atom": 40}, "notes_on_the_results": {"notes": ["By their coarse meshes of k-points, the list's energies can be several meV off.", "Spins are opposed in half of the Ba1–Ba1 pairs at 4.59 Å and in all at 6.49 Å. The spins form alternating (110) layers, 4.6 Å apart. DFT often gives a metal weak moments that the real one lacks, so this one's may not be real.", "This is the lowest state found from 12 collinear starts. The list's distances and energies, per magnetic atom, are from rougher runs with fewer k-points, on one structure close to the final one. With the two compared states relaxed and with the full k-points, this state lies 26 meV per magnetic atom below the state whose large Mg spins are parallel. The atoms that count as magnetic here are 1/3 of the Ba.", "In its magnetic order, a distortion strains the crystal by up to 0.4%, which is averaged out in the structure that is given."]}}